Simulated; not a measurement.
{"formula": "SnTe", "space_group": "Fm-3m", "property": "the elastic constants, and the bulk, shear and Young's moduli", "method": {"name": "small strains, starting from the crystal as relaxed in BEEF-vdW", "program": "VASP 6.6.1", "run_in": "BEEF-vdW", "as_run": ["VASP strained the relaxed crystal, in BEEF-vdW."], "in_general": "The cell is strained slightly along each independent direction, its atoms are relaxed, and the elastic constants are read from the stresses, in the ground state's own method and magnetic order. The moduli are Hill's means for a dense polycrystal at 0 K. They say how a perfect crystal gives at first, and nothing of when it yields or breaks. Our DFT code, VASP or ABINIT gives the forces and stresses, and our own scripts fit the constants to them. Outside our DFT code they also relax the atoms, and they correct VASP's stress for its cutoff."}, "notes": ["VASP strained the relaxed crystal, in BEEF-vdW."], "caution": "Some of these results are doubtful; see the notes after them.", "structure": {"cell": {"a": 6.484}, "sites": [["Sn", "4a", 0, 0, 0], ["Te", "4b", 0.5, 0.5, 0.5]], "relaxed_in": "BEEF-vdW", "starting_structure": "a measured one from the Crystallography Open Database"}, "values": {"bulk_modulus_in_GPa": 37, "shear_modulus_in_GPa": 26, "Young's_modulus_in_GPa": 62}, "notes_on_the_results": {"notes": ["Elastic constants in GPa (atoms relaxed under strains of about 1%): C₁₁ = 104, C₁₂ = 3.1, C₄₄ = 15.8.", "A polycrystal, by Hill's mean: bulk modulus 36.7 GPa, shear modulus 25.7 GPa, Young's modulus 62.4 GPa, Poisson's ratio 0.22. The crystal is so anisotropic that the mean is only a rough guide, since Reuss's and Voigt's bounds put the shear modulus between 21.7 and 29.6 GPa."]}, "run_times": {"this_calculation": ["The learned potential PET-OMat, finite-difference Hessian to precondition DFT's relaxation, 2 runs (2 atoms): 1 s each on 4 vCPUs (AMD EPYC).", "VASP, BEEF-vdW relaxation in a fixed cell for the elastic constants, 2 runs (2 atoms, 9×9×9 k-mesh, 1 step): 37 to 38 s each on 16 vCPUs (AMD EPYC).", "Together these used 20 vCPU-minutes."]}}